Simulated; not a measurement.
{"formula": "Sr3LaCo2O8", "space_group": "Cm", "property": "a calculation that gave no result", "of": {"calculation": "a slab", "settings": {"faces": 3, "most_electrons": 3000, "hybrid_electrons": 1200, "states": true, "thickness": 12, "hybrid": true}, "face": "(1 0 0)"}, "method": {"name": "a slab, for the crystal as relaxed in r²SCAN+U (U = 2.3 eV on Co)", "program": "dft"}, "notes": ["The remaining notes are on the crystal's structure and ground state.", "The crystal's structure is within 0.1 Å of space group Amm2.", "In our tests on oxides, the gap in r²SCAN with a U missed measured ones by 0.5 eV on average, and was about as often too wide as too narrow.", "r²SCAN+U can choose the wrong magnetic order, or give one to a crystal that really has none.", "With a U, an order of the d orbitals can distort a crystal far more than it really does."], "structure": {"cell": {"a": 12.52, "b": 5.41, "c": 5.368, "beta": 90.03}, "sites": [["Sr", "2a", 0, 0, 0], ["Sr", "2a", 0.2135, 0, 0.4996], ["Sr", "2a", 0.4974, 0, 0.4985], ["La", "2a", 0.7159, 0, 0.9978], ["Co", "2a", 0.3586, 0, 0.9995], ["Co", "2a", 0.8585, 0, 0.4996], ["O", "2a", 0.0116, 0, 0.4974], ["O", "2a", 0.1946, 0, 0.9984], ["O", "2a", 0.5277, 0, 0], ["O", "2a", 0.6997, 0, 0.5016], ["O", "4b", 0.3541, 0.256, 0.2484], ["O", "4b", 0.3556, 0.2558, 0.7499]], "relaxed_in": "r²SCAN+U (U = 2.3 eV on Co)", "starting_structure": "a calculated one from the Materials Project"}, "ground_state": {"method": "r²SCAN+U", "program": "dft", "energy_above_hull_meV_per_atom": 0, "magnetic_order": "antiferromagnetic", "kind_of_order_is_decided_in_this_method": false}, "notes_on_the_results": {"notes": ["The slab of (1 0 0) gave no values. A run needed more time or memory than it was given.", "The remaining notes are on the crystal's structure and ground state.", "The crystal's relaxation began in space group Amm2 with 14 atoms in the primitive cell, and didn't keep that symmetry."]}, "run_times": {"this_calculation": ["The learned potential PET-OMat, first guess at the structure, which DFT may not use (28 atoms): 12 s on 4 vCPUs (AMD EPYC).", "The learned potential PET-OMat, screening and relaxations of candidate slabs, 4 runs: from 79 s (at most 96 atoms, 1 face) to 5.1 min (at most 200 atoms, 5 faces) on 16 vCPUs, summing to 12 min.", "r²SCAN+U single point, with its SCF unconverged, 2 runs (56 atoms, 36 k-points, spin-polarised, cell with vacuum): 39 to 57 min each on 16 vCPUs (AMD EPYC).", "r²SCAN+U single point, out of memory (56 atoms, 36 k-points, spin-polarised, cell with vacuum): 8 s on 16 vCPUs (AMD EPYC).", "r²SCAN+U single point, out of memory (140 atoms, 44 k-points, spin-polarised, cell with vacuum): 2.4 min on 32 vCPUs (Intel Xeon).", "r²SCAN+U single point, 10 runs (spin-polarised): from 54 s (28 atoms, 126 k-points) to 30 min (140 atoms, 18 k-points, cell with vacuum) on 16 vCPUs (AMD EPYC), summing to 75 min.", "r²SCAN+U single point, 4 runs (140 atoms, spin-polarised, cell with vacuum): from 39 min (18 k-points) to 1.9 h (44 k-points) on 32 vCPUs, summing to 4.2 h.", "r²SCAN+U relaxation in a fixed cell, 8 runs (spin-polarised): from 6.4 min (28 atoms, 126 k-points, 12 steps) to 18 min (84 atoms, 10 k-points, cell with vacuum, 12 steps) on 16 vCPUs, summing to 91 min.", "r²SCAN+U single point with band energies (28 atoms, 60 k-points, bands at 1 k-point, spin-polarised): 41 s on 16 vCPUs (AMD EPYC).", "r²SCAN+U single point with band energies (28 atoms, 18 k-points, bands at 1 k-point, spin-polarised): 57 s on 4 vCPUs (Intel Xeon).", "HSE06 single point with band energies (28 atoms, 18 k-points, bands at 6 k-points, spin-polarised): 3.4 min on 16 vCPUs (AMD EPYC).", "Together these used 211 vCPU-hours."]}}